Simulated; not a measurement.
{"formula": "NaBeF3", "space_group": "C2/c", "property": "spin–orbit splittings at the band edges", "method": {"name": "r²SCAN with spin–orbit coupling", "program": "dft", "known_error": "In our tests on 11 semiconductors with no atom heavier than tellurium, r²SCAN's split-off energies were typically 5% under the measured ones (in Carrier and Wei, arXiv:cond-mat/0403409), while its gaps are usually too narrow, and its spin splittings have had only one test against measurement (Sakano et al., arXiv:1205.3005)."}, "notes": ["The bands, and so the gap, were made self-consistent with spin–orbit coupling, with no atom moved.", "The crystal has an inversion, which with time reversal keeps every level twofold, so no band's spins are split.", "Coordinates of k are in the reciprocal axes of the conventional cell.", "The remaining notes are on the crystal's structure and ground state.", "The gap of a halide in r²SCAN is typically 25 to 35% too narrow, by our tests."], "structure": {"cell": {"a": 9.666, "b": 9.353, "c": 4.978, "beta": 100.91}, "sites": [["Na", "4e", 0, 0.098, 0.25], ["Na", "4e", 0, 0.6984, 0.25], ["Be", "8f", 0.2095, 0.4128, 0.2731], ["F", "8f", 0.1309, 0.0948, 0.6706], ["F", "8f", 0.1344, 0.2781, 0.1672], ["F", "8f", 0.1572, 0.4644, 0.5466]], "relaxed_in": "r²SCAN", "starting_structure": "a guess, made by putting other elements into another crystal's structure, and relaxing or resizing it with learned potentials"}, "values": {"r²SCAN_gap_without_the_coupling_eV": 8.11, "r²SCAN_gap_with_the_coupling_eV": 8.11, "valence_top_at": "zone-boundary point k = (1, 0, 0)", "conduction_bottom_at": "Γ", "valence_spin_splitting_meV": 0, "valence_spin_splitting_coefficient_α_eV_Å": 0, "conduction_spin_splitting_meV": 0, "conduction_spin_splitting_coefficient_α_eV_Å": 0}, "ground_state": {"method": "r²SCAN", "program": "dft", "energy_above_hull_meV_per_atom": 0, "magnetic_order": "none"}, "notes_on_the_results": {"notes": ["Without the coupling, neither edge is a threefold level that lies clear of the other bands, so no split-off energy is given."]}, "run_times": {"this_property": ["r²SCAN+SOC single point with band energies (20 atoms, 40 k-points, with a search for the band edges over many further k-points): 8 s on 16 vCPUs (AMD EPYC)."]}}